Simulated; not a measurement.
{"material": "amorphous Al₀.₆Ga₀.₄O₁.₅ on 4H-SiC", "family": "amorphous insulators on GaN and silicon carbide", "design": {"channel": "4H-SiC", "host": "Al", "guest": "Ga", "share": 0.4, "nitrogen": 0}, "what": "one periodic stack of amorphous Al₀.₆Ga₀.₄O₁.₅ and 4H-SiC(0001), with two interfaces", "formula": "Al28Ga18C120H24O81Si120", "method": "Quenched from the melt with the learned potential PET-MAD, and partly relaxed in r²SCAN with the channel's inner planes held. The barriers use this stack's line-up, HSE06 edges for the channel, and dielectric-dependent PBE0 edges for the vibrating glass. The channel is two mirrored halves, whose backs are capped with hydrogen and face each other across a gap.", "check_against_measurements": {"summary": "Barriers for holes were compared with 18 photoemission values from three groups, mostly of simple oxides on GaN. A change of insulator within one group's values was 0.63 eV off, against 1.03 eV for predicting no change, but among the metal oxides alone it was hardly better than predicting no change. Barriers for electrons failed the same check (1.6 eV off, no better than no change), and oxynitrides, the interface's own dipole and the other properties are unchecked.", "properties": {"barrier for holes": {"bar": "missed, with an error in a change of 0.63 eV, where 0.5 was allowed and predicting no change gives 1.03", "least_change_taken_as_resolved": "0.65 eV"}}, "failed": {"barrier for electrons": "an error in a change of 1.63 eV, against a bar of 0.50 and 1.60 for predicting no change"}}, "known_limit": "Against 12 measured cases on GaN and SiC, ten of this method's conduction edges were within about 0.8 eV, as often high as low. MgO's was about 3 eV too low, and that of an oxide of Al and Ti 1.5 eV too high. So a change in the barrier for electrons between insulators was no better than predicting none.", "caveats": ["By our own rule, a cell is partly crystallised if its cations' strongest Bragg peak is over half a perfect crystal's. Glassy ones have 0.15 to 0.4 of it, and some lie between.", "The hybrid's gaps of these glasses can miss those of real films by about 2 eV either way. Silica's is 9.9 eV against a measured 8.9 (Afanas'ev and Stesmans, 2000), and MgO's barriers on GaN are 2.3 eV for holes and 0.1 for electrons, against a measured 1.2 and 2.8 (Supardan and colleagues, 2019)."], "against_photoemission": "This very pair wasn't compared. In the check's Al₂O₃ on 4H-SiC, the insulator's conduction edge over the channel's valence edge is 0.82 eV below one group's measured value, and the barrier for holes is 0.71 eV above one group's measured value. This design may miss by another amount.", "quench_ps": 13.8, "partly_crystallised": false, "strongest_bragg_peak_of_the_cations": 0.401, "barriers_ev": {"electrons": -0.508, "holes": 3.46}, "r2scan_gap_at_one_k_point_ev": 1.717, "largest_force_left_ev_angstrom": 0.085, "structure_from_learned_potential": {"lattice_angstrom": [[9.228, 5.328, 0.0], [-9.228, 5.328, 0.0], [0.0, 0.0, 45.095]], "sites_fractional": [["Si", 0.0005, 0.5044, 0.6084], ["Si", 0.1672, 0.8366, 0.6085], ["Si", 0.0008, 0.009, 0.6088], ["Si", 0.1664, 0.3393, 0.6074], ["Si", 0.3352, 0.6703, 0.6075], ["Si", 0.3293, 0.1683, 0.6062], ["Si", 0.4989, 0.5038, 0.6068], ["Si", 0.6646, 0.8379, 0.607], ["Si", 0.4961, 0.0005, 0.6079], ["Si", 0.6636, 0.3404, 0.6088], ["Si", 0.833, 0.6726, 0.6084], ["Si", 0.8353, 0.1734, 0.6085], ["C", 0.1671, 0.6701, 0.5945], ["C", 0.3318, 0.0022, 0.5935], ["C", 0.1649, 0.1723, 0.5934], ["C", 0.3321, 0.5037, 0.5934], ["C", 0.4985, 0.8361, 0.5932], ["C", 0.497, 0.3359, 0.5933], ["C", 0.6659, 0.6708, 0.5937], ["C", 0.8332, 0.0047, 0.5943], ["C", 0.6657, 0.1703, 0.5956], ["C", 0.8344, 0.5047, 0.5945], ["C", 0.0019, 0.8405, 0.595], ["C", 0.9998, 0.3382, 0.5939], ["Si", 0.1665, 0.6672, 0.5522], ["Si", 0.3329, 0.0, 0.5518], ["Si", 0.1661, 0.1675, 0.5517], ["Si", 0.333, 0.5005, 0.5517], ["Si", 0.4996, 0.8336, 0.5517], ["Si", 0.4997, 0.3337, 0.5518], ["Si", 0.6666, 0.6673, 0.552], ["Si", 0.8335, 0.0008, 0.5521], ["Si", 0.6665, 0.1673, 0.5527], ["Si", 0.8336, 0.5007, 0.5525], ["Si", 0.0005, 0.8349, 0.5526], ["Si", 0.9997, 0.3341, 0.552], ["C", 0.1667, 0.5, 0.538], ["C", 0.3333, 0.8333, 0.538], ["C", 0.1667, 1.0, 0.538], ["C", 0.3333, 0.3333, 0.538], ["C", 0.5, 0.6667, 0.538], ["C", 0.5, 0.1667, 0.538], ["C", 0.6667, 0.5, 0.538], ["C", 0.8333, 0.8333, 0.538], ["C", 0.6667, 1.0, 0.538], ["C", 0.8333, 0.3333, 0.538], ["C", 0.0, 0.6667, 0.538], ["C", 0.0, 0.1667, 0.538], ["Si", 0.1667, 0.5, 0.496], ["Si", 0.3333, 0.8333, 0.496], ["Si", 0.1667, 1.0, 0.496], ["Si", 0.3333, 0.3333, 0.496], ["Si", 0.5, 0.6667, 0.496], ["Si", 0.5, 0.1667, 0.496], ["Si", 0.6667, 0.5, 0.496], ["Si", 0.8333, 0.8333, 0.496], ["Si", 0.6667, 1.0, 0.496], ["Si", 0.8333, 0.3333, 0.496], ["Si", 0.0, 0.6667, 0.496], ["Si", 0.0, 0.1667, 0.496], ["C", 0.1667, 0.6667, 0.482], ["C", 0.3333, 0.0, 0.482], ["C", 0.1667, 0.1667, 0.482], ["C", 0.3333, 0.5, 0.482], ["C", 0.5, 0.8333, 0.482], ["C", 0.5, 0.3333, 0.482], ["C", 0.6667, 0.6667, 0.482], ["C", 0.8333, 0.0, 0.482], ["C", 0.6667, 0.1667, 0.482], ["C", 0.8333, 0.5, 0.482], ["C", 0.0, 0.8333, 0.482], ["C", 0.0, 0.3333, 0.482], ["Si", 0.1667, 0.6667, 0.4402], ["Si", 0.3333, 0.0, 0.4402], ["Si", 0.1667, 0.1667, 0.4402], ["Si", 0.3333, 0.5, 0.4402], ["Si", 0.5, 0.8333, 0.4402], ["Si", 0.5, 0.3333, 0.4402], ["Si", 0.6667, 0.6667, 0.4402], ["Si", 0.8333, 0.0, 0.4402], ["Si", 0.6667, 0.1667, 0.4402], ["Si", 0.8333, 0.5, 0.4402], ["Si", 0.0, 0.8333, 0.4402], ["Si", 0.0, 0.3333, 0.4402], ["C", 1.0, 0.5, 0.4264], ["C", 0.1667, 0.8333, 0.4264], ["C", 0.0, 0.0, 0.4264], ["C", 0.1667, 0.3333, 0.4264], ["C", 0.3333, 0.6667, 0.4264], ["C", 0.3333, 0.1667, 0.4264], ["C", 0.5, 0.5, 0.4264], ["C", 0.6667, 0.8333, 0.4264], ["C", 0.5, 1.0, 0.4264], ["C", 0.6667, 0.3333, 0.4264], ["C", 0.8333, 0.6667, 0.4264], ["C", 0.8333, 0.1667, 0.4264], ["Si", 1.0, 0.5, 0.3844], ["Si", 0.1667, 0.8333, 0.3844], ["Si", 0.0, 0.0, 0.3844], ["Si", 0.1667, 0.3333, 0.3844], ["Si", 0.3333, 0.6667, 0.3844], ["Si", 0.3333, 0.1667, 0.3844], ["Si", 0.5, 0.5, 0.3844], ["Si", 0.6667, 0.8333, 0.3844], ["Si", 0.5, 1.0, 0.3844], ["Si", 0.6667, 0.3333, 0.3844], ["Si", 0.8333, 0.6667, 0.3844], ["Si", 0.8333, 0.1667, 0.3844], ["C", 0.1667, 0.6667, 0.3704], ["C", 0.3333, 0.0, 0.3704], ["C", 0.1667, 0.1667, 0.3704], ["C", 0.3333, 0.5, 0.3704], ["C", 0.5, 0.8333, 0.3704], ["C", 0.5, 0.3333, 0.3704], ["C", 0.6667, 0.6667, 0.3704], ["C", 0.8333, 0.0, 0.3704], ["C", 0.6667, 0.1667, 0.3704], ["C", 0.8333, 0.5, 0.3704], ["C", 0.0, 0.8333, 0.3704], ["C", 0.0, 0.3333, 0.3704], ["H", 0.1667, 0.6667, 0.3466], ["H", 0.3333, 0.0, 0.3466], ["H", 0.1667, 0.1667, 0.3466], ["H", 0.3333, 0.5, 0.3466], ["H", 0.5, 0.8333, 0.3466], ["H", 0.5, 0.3333, 0.3466], ["H", 0.6667, 0.6667, 0.3466], ["H", 0.8333, 0.0, 0.3466], ["H", 0.6667, 0.1667, 0.3466], ["H", 0.8333, 0.5, 0.3466], ["H", 0.0, 0.8333, 0.3466], ["H", 0.0, 0.3333, 0.3466], ["Si", 0.0026, 0.5043, 0.9966], ["Si", 0.1617, 0.8336, 0.9984], ["Si", 0.9996, 0.0008, 0.9991], ["Si", 0.1689, 0.3331, 0.9993], ["Si", 0.3356, 0.665, 0.9986], ["Si", 0.3342, 0.1656, 0.9999], ["Si", 0.5005, 0.4957, 0.0004], ["Si", 0.6662, 0.8323, 0.0007], ["Si", 0.4985, 0.9969, 0.9996], ["Si", 0.6659, 0.3324, 0.0007], ["Si", 0.831, 0.6689, 0.9997], ["Si", 0.8347, 0.1649, 0.9999], ["C", 0.1684, 0.6681, 0.012], ["C", 0.3311, 0.9971, 0.0132], ["C", 0.1662, 0.1655, 0.0135], ["C", 0.3347, 0.499, 0.0137], ["C", 0.499, 0.832, 0.0141], ["C", 0.5005, 0.3322, 0.0146], ["C", 0.6641, 0.6643, 0.0146], ["C", 0.8338, 0.9997, 0.0138], ["C", 0.6676, 0.1658, 0.0137], ["C", 0.8346, 0.5011, 0.0125], ["C", 0.9986, 0.8347, 0.0139], ["C", 0.0007, 0.3355, 0.0121], ["Si", 0.1671, 0.667, 0.0548], ["Si", 0.3325, 0.999, 0.0553], ["Si", 0.1664, 0.1662, 0.0554], ["Si", 0.3337, 0.5, 0.0556], ["Si", 0.4993, 0.8328, 0.0557], ["Si", 0.5001, 0.3334, 0.0561], ["Si", 0.666, 0.666, 0.056], ["Si", 0.8336, 1.0, 0.0557], ["Si", 0.6669, 0.1664, 0.0557], ["Si", 0.8341, 0.5004, 0.0551], ["Si", 0.0, 0.8339, 0.0556], ["Si", 0.0001, 0.3343, 0.0549], ["C", 0.1667, 0.5, 0.0697], ["C", 0.3333, 0.8333, 0.0697], ["C", 0.1667, 1.0, 0.0697], ["C", 0.3333, 0.3333, 0.0697], ["C", 0.5, 0.6667, 0.0697], ["C", 0.5, 0.1667, 0.0697], ["C", 0.6667, 0.5, 0.0697], ["C", 0.8333, 0.8333, 0.0697], ["C", 0.6667, 1.0, 0.0697], ["C", 0.8333, 0.3333, 0.0697], ["C", 0.0, 0.6667, 0.0697], ["C", 0.0, 0.1667, 0.0697], ["Si", 0.1667, 0.5, 0.1117], ["Si", 0.3333, 0.8333, 0.1117], ["Si", 0.1667, 1.0, 0.1117], ["Si", 0.3333, 0.3333, 0.1117], ["Si", 0.5, 0.6667, 0.1117], ["Si", 0.5, 0.1667, 0.1117], ["Si", 0.6667, 0.5, 0.1117], ["Si", 0.8333, 0.8333, 0.1117], ["Si", 0.6667, 1.0, 0.1117], ["Si", 0.8333, 0.3333, 0.1117], ["Si", 0.0, 0.6667, 0.1117], ["Si", 0.0, 0.1667, 0.1117], ["C", 0.1667, 0.6667, 0.1257], ["C", 0.3333, 0.0, 0.1257], ["C", 0.1667, 0.1667, 0.1257], ["C", 0.3333, 0.5, 0.1257], ["C", 0.5, 0.8333, 0.1257], ["C", 0.5, 0.3333, 0.1257], ["C", 0.6667, 0.6667, 0.1257], ["C", 0.8333, 0.0, 0.1257], ["C", 0.6667, 0.1667, 0.1257], ["C", 0.8333, 0.5, 0.1257], ["C", 0.0, 0.8333, 0.1257], ["C", 0.0, 0.3333, 0.1257], ["Si", 0.1667, 0.6667, 0.1675], ["Si", 0.3333, 0.0, 0.1675], ["Si", 0.1667, 0.1667, 0.1675], ["Si", 0.3333, 0.5, 0.1675], ["Si", 0.5, 0.8333, 0.1675], ["Si", 0.5, 0.3333, 0.1675], ["Si", 0.6667, 0.6667, 0.1675], ["Si", 0.8333, 0.0, 0.1675], ["Si", 0.6667, 0.1667, 0.1675], ["Si", 0.8333, 0.5, 0.1675], ["Si", 0.0, 0.8333, 0.1675], ["Si", 0.0, 0.3333, 0.1675], ["C", 1.0, 0.5, 0.1813], ["C", 0.1667, 0.8333, 0.1813], ["C", 0.0, 0.0, 0.1813], ["C", 0.1667, 0.3333, 0.1813], ["C", 0.3333, 0.6667, 0.1813], ["C", 0.3333, 0.1667, 0.1813], ["C", 0.5, 0.5, 0.1813], ["C", 0.6667, 0.8333, 0.1813], ["C", 0.5, 1.0, 0.1813], ["C", 0.6667, 0.3333, 0.1813], ["C", 0.8333, 0.6667, 0.1813], ["C", 0.8333, 0.1667, 0.1813], ["Si", 1.0, 0.5, 0.2233], ["Si", 0.1667, 0.8333, 0.2233], ["Si", 0.0, 0.0, 0.2233], ["Si", 0.1667, 0.3333, 0.2233], ["Si", 0.3333, 0.6667, 0.2233], ["Si", 0.3333, 0.1667, 0.2233], ["Si", 0.5, 0.5, 0.2233], ["Si", 0.6667, 0.8333, 0.2233], ["Si", 0.5, 1.0, 0.2233], ["Si", 0.6667, 0.3333, 0.2233], ["Si", 0.8333, 0.6667, 0.2233], ["Si", 0.8333, 0.1667, 0.2233], ["C", 0.1667, 0.6667, 0.2373], ["C", 0.3333, 0.0, 0.2373], ["C", 0.1667, 0.1667, 0.2373], ["C", 0.3333, 0.5, 0.2373], ["C", 0.5, 0.8333, 0.2373], ["C", 0.5, 0.3333, 0.2373], ["C", 0.6667, 0.6667, 0.2373], ["C", 0.8333, 0.0, 0.2373], ["C", 0.6667, 0.1667, 0.2373], ["C", 0.8333, 0.5, 0.2373], ["C", 0.0, 0.8333, 0.2373], ["C", 0.0, 0.3333, 0.2373], ["H", 0.1667, 0.6667, 0.2611], ["H", 0.3333, 0.0, 0.2611], ["H", 0.1667, 0.1667, 0.2611], ["H", 0.3333, 0.5, 0.2611], ["H", 0.5, 0.8333, 0.2611], ["H", 0.5, 0.3333, 0.2611], ["H", 0.6667, 0.6667, 0.2611], ["H", 0.8333, 0.0, 0.2611], ["H", 0.6667, 0.1667, 0.2611], ["H", 0.8333, 0.5, 0.2611], ["H", 0.0, 0.8333, 0.2611], ["H", 0.0, 0.3333, 0.2611], ["Ga", 0.8226, 0.9994, 0.6669], ["O", 0.8363, 0.6987, 0.7377], ["Ga", 0.0723, 0.718, 0.8165], ["O", 0.0051, 0.634, 0.8528], ["O", 0.8322, 0.3135, 0.6963], ["O", 0.1944, 0.0531, 0.6904], ["Ga", 0.6349, 0.1498, 0.6965], ["Ga", 0.1441, 0.4642, 0.8105], ["O", 0.1541, 0.5215, 0.6906], ["O", 0.5055, 0.9989, 0.9636], ["O", 0.8263, 0.1528, 0.9628], ["O", 0.5327, 0.0718, 0.7325], ["O", 0.4512, 0.3199, 0.7965], ["O", 0.988, 0.9975, 0.9621], ["O", 0.3703, 0.7418, 0.8675], ["Al", 0.3268, 0.64, 0.9013], ["O", 0.4547, 0.2736, 0.8514], ["O", 0.6442, 0.1645, 0.8529], ["Ga", 0.8383, 0.8722, 0.7314], ["O", 0.0462, 0.194, 0.9101], ["O", 0.2494, 0.9892, 0.8882], ["Al", 0.1783, 0.5377, 0.7302], ["O", 0.6572, 0.9919, 0.6877], ["O", 0.349, 0.6699, 0.6447], ["O", 0.9149, 0.2335, 0.8613], ["O", 0.2543, 0.8678, 0.8316], ["O", 0.1966, 0.648, 0.7984], ["Al", 0.357, 0.5198, 0.6679], ["Ga", 0.3453, 0.3596, 0.7662], ["Al", 0.2126, 0.3167, 0.9282], ["O", 0.2123, 0.7121, 0.9092], ["Al", 0.3639, 0.3541, 0.8302], ["O", 0.2271, 0.4528, 0.9031], ["O", 0.6534, 0.3561, 0.6438], ["Ga", 0.6514, 0.1512, 0.9451], ["Al", 0.0179, 0.2159, 0.7319], ["O", 0.5694, 0.2286, 0.9144], ["O", 0.1683, 0.3463, 0.6448], ["Al", 0.1288, 0.6757, 0.672], ["O", 0.2166, 0.2564, 0.8574], ["O", 0.0183, 0.5426, 0.7418], ["O", 0.3062, 0.1504, 0.6424], ["Al", 0.8525, 0.3807, 0.7328], ["Ga", 0.2539, 0.8357, 0.8736], ["O", 0.1788, 0.3772, 0.7428], ["O", 0.4706, 0.977, 0.644], ["O", 0.7819, 0.0567, 0.8053], ["O", 0.752, 0.665, 0.8717], ["O", 0.6575, 0.8565, 0.6432], ["O", 0.8328, 0.6856, 0.6434], ["O", 0.0141, 0.5252, 0.9604], ["O", 0.0124, 0.0465, 0.7404], ["O", 0.7454, 0.1237, 0.9112], ["Al", 0.8794, 0.6107, 0.8823], ["O", 0.4867, 0.5025, 0.643], ["O", 0.9901, 0.6757, 0.6929], ["O", 0.6641, 0.8374, 0.7491], ["O", 0.6586, 0.8186, 0.9647], ["Ga", 0.3167, 0.1769, 0.8806], ["O", 0.6712, 0.8798, 0.8599], ["O", 0.6493, 0.3185, 0.964], ["Al", 0.4996, 0.6898, 0.731], ["O", 0.0172, 0.5061, 0.6455], ["Ga", 0.4957, 0.7264, 0.8429], ["Ga", 0.6596, 0.5197, 0.734], ["Ga", 0.6807, 0.863, 0.7914], ["O", 0.7332, 0.4753, 0.8288], ["O", 0.6334, 0.2036, 0.7924], ["Al", 0.6826, 0.6054, 0.8337], ["O", 0.6652, 0.5274, 0.6932], ["Ga", 0.4853, 0.1599, 0.7644], ["O", 0.3543, 0.6572, 0.9623], ["O", 0.8789, 0.2409, 0.7515], ["O", 0.8421, 0.9021, 0.9168], ["O", 0.8357, 0.4229, 0.883], ["O", 0.4754, 0.6808, 0.692], ["O", 0.3484, 0.177, 0.9645], ["O", 0.6937, 0.376, 0.7446], ["O", 0.1334, 0.828, 0.962], ["O", 0.4972, 0.8115, 0.8071], ["O", 0.358, 0.2949, 0.9145], ["Al", 0.0075, 0.7089, 0.7476], ["O", 0.0175, 0.2066, 0.692], ["Al", 0.1771, 0.1899, 0.6688], ["Ga", 0.594, 0.2855, 0.8257], ["O", 0.4967, 0.5305, 0.7462], ["Al", 0.4871, 0.2962, 0.9412], ["Al", 0.9408, 0.4235, 0.8503], ["O", 0.4861, 0.1765, 0.6838], ["Al", 0.3442, 0.8317, 0.8022], ["O", 0.0043, 0.0398, 0.6453], ["Al", 0.9338, 0.8316, 0.9414], ["Al", 0.4956, 0.841, 0.6682], ["Al", 0.1023, 0.311, 0.8755], ["Al", 0.8825, 0.0841, 0.9303], ["O", 0.3286, 0.1881, 0.7478], ["O", 0.1287, 0.4653, 0.8514], ["O", 0.1641, 0.8726, 0.7358], ["O", 0.9904, 0.7359, 0.7849], ["Al", 0.3253, 0.0127, 0.6681], ["O", 0.3415, 0.6995, 0.7408], ["O", 0.7297, 0.7457, 0.8089], ["Ga", 0.3548, 0.8886, 0.733], ["O", 0.1788, 0.8335, 0.6454], ["O", 0.2563, 0.386, 0.8008], ["Ga", 0.5217, 0.365, 0.6705], ["Ga", 0.6981, 0.7854, 0.8921], ["Al", 0.9874, 0.3447, 0.67], ["Al", 0.5146, 0.6627, 0.9501], ["O", 0.8569, 0.1867, 0.6453], ["O", 0.1736, 0.3326, 0.9638], ["Al", 0.8371, 0.6848, 0.6813], ["O", 0.5049, 0.4948, 0.9624], ["O", 0.9352, 0.3747, 0.8095], ["Al", 0.1792, 0.0424, 0.7289], ["O", 0.4908, 0.5503, 0.8401], ["O", 0.5144, 0.6854, 0.9111], ["O", 0.339, 0.3543, 0.6848], ["O", 0.9626, 0.7122, 0.9147], ["O", 0.372, 0.9523, 0.7742], ["Al", 0.0859, 0.6802, 0.9378], ["Ga", 0.754, 0.0717, 0.8472], ["Al", 0.6999, 0.2384, 0.8895], ["O", 0.8283, 0.6835, 0.9642], ["O", 0.8328, 0.8542, 0.6912], ["O", 0.3306, 0.8522, 0.69], ["Al", 0.8075, 0.2208, 0.7888]]}, "structure_after_r2scan": {"lattice_angstrom": [[9.228, 5.328, 0.0], [-9.228, 5.328, 0.0], [0.0, 0.0, 45.095]], "sites_fractional": [["Si", 0.001, 0.4997, 0.6087], ["Si", 0.1682, 0.8324, 0.6088], ["Si", 0.0013, 0.0041, 0.6087], ["Si", 0.1671, 0.3354, 0.6076], ["Si", 0.3355, 0.6667, 0.6077], ["Si", 0.3305, 0.1644, 0.6065], ["Si", 0.4992, 0.4999, 0.6073], ["Si", 0.665, 0.8337, 0.607], ["Si", 0.4974, 0.9971, 0.6083], ["Si", 0.664, 0.3367, 0.609], ["Si", 0.8335, 0.6682, 0.6079], ["Si", 0.8359, 0.1691, 0.6088], ["C", 0.1673, 0.6662, 0.5947], ["C", 0.3328, 0.9989, 0.5938], ["C", 0.166, 0.1688, 0.5938], ["C", 0.3327, 0.5006, 0.5937], ["C", 0.4989, 0.8329, 0.5934], ["C", 0.4975, 0.3326, 0.5935], ["C", 0.6661, 0.6672, 0.5938], ["C", 0.8335, 0.001, 0.5944], ["C", 0.6666, 0.1672, 0.5959], ["C", 0.8348, 0.5007, 0.5946], ["C", 0.0028, 0.8367, 0.5951], ["C", 0.0002, 0.3342, 0.5942], ["Si", 0.1666, 0.6665, 0.5523], ["Si", 0.3332, 0.9995, 0.5519], ["Si", 0.1663, 0.1671, 0.5518], ["Si", 0.333, 0.5, 0.5518], ["Si", 0.4995, 0.833, 0.5517], ["Si", 0.4996, 0.3332, 0.5519], ["Si", 0.6664, 0.6666, 0.552], ["Si", 0.8335, 0.0002, 0.5522], ["Si", 0.6667, 0.1667, 0.5528], ["Si", 0.8338, 0.4999, 0.5525], ["Si", 0.0009, 0.8343, 0.5525], ["Si", 0.9998, 0.3334, 0.5521], ["C", 0.1667, 0.5, 0.538], ["C", 0.3333, 0.8333, 0.538], ["C", 0.1667, 1.0, 0.538], ["C", 0.3333, 0.3333, 0.538], ["C", 0.5, 0.6667, 0.538], ["C", 0.5, 0.1667, 0.538], ["C", 0.6667, 0.5, 0.538], ["C", 0.8333, 0.8333, 0.538], ["C", 0.6667, 1.0, 0.538], ["C", 0.8333, 0.3333, 0.538], ["C", 0.0, 0.6667, 0.538], ["C", 0.0, 0.1667, 0.538], ["Si", 0.1667, 0.5, 0.496], ["Si", 0.3333, 0.8333, 0.496], ["Si", 0.1667, 1.0, 0.496], ["Si", 0.3333, 0.3333, 0.496], ["Si", 0.5, 0.6667, 0.496], ["Si", 0.5, 0.1667, 0.496], ["Si", 0.6667, 0.5, 0.496], ["Si", 0.8333, 0.8333, 0.496], ["Si", 0.6667, 1.0, 0.496], ["Si", 0.8333, 0.3333, 0.496], ["Si", 0.0, 0.6667, 0.496], ["Si", 0.0, 0.1667, 0.496], ["C", 0.1667, 0.6667, 0.482], ["C", 0.3333, 0.0, 0.482], ["C", 0.1667, 0.1667, 0.482], ["C", 0.3333, 0.5, 0.482], ["C", 0.5, 0.8333, 0.482], ["C", 0.5, 0.3333, 0.482], ["C", 0.6667, 0.6667, 0.482], ["C", 0.8333, 0.0, 0.482], ["C", 0.6667, 0.1667, 0.482], ["C", 0.8333, 0.5, 0.482], ["C", 0.0, 0.8333, 0.482], ["C", 0.0, 0.3333, 0.482], ["Si", 0.1667, 0.6667, 0.4402], ["Si", 0.3333, 0.0, 0.4402], ["Si", 0.1667, 0.1667, 0.4402], ["Si", 0.3333, 0.5, 0.4402], ["Si", 0.5, 0.8333, 0.4402], ["Si", 0.5, 0.3333, 0.4402], ["Si", 0.6667, 0.6667, 0.4402], ["Si", 0.8333, 0.0, 0.4402], ["Si", 0.6667, 0.1667, 0.4402], ["Si", 0.8333, 0.5, 0.4402], ["Si", 0.0, 0.8333, 0.4402], ["Si", 0.0, 0.3333, 0.4402], ["C", 1.0, 0.5, 0.4264], ["C", 0.1667, 0.8333, 0.4264], ["C", 0.0, 0.0, 0.4264], ["C", 0.1667, 0.3333, 0.4264], ["C", 0.3333, 0.6667, 0.4264], ["C", 0.3333, 0.1667, 0.4264], ["C", 0.5, 0.5, 0.4264], ["C", 0.6667, 0.8333, 0.4264], ["C", 0.5, 1.0, 0.4264], ["C", 0.6667, 0.3333, 0.4264], ["C", 0.8333, 0.6667, 0.4264], ["C", 0.8333, 0.1667, 0.4264], ["Si", 1.0, 0.5, 0.3844], ["Si", 0.1667, 0.8333, 0.3844], ["Si", 0.0, 0.0, 0.3844], ["Si", 0.1667, 0.3333, 0.3844], ["Si", 0.3333, 0.6667, 0.3844], ["Si", 0.3333, 0.1667, 0.3844], ["Si", 0.5, 0.5, 0.3844], ["Si", 0.6667, 0.8333, 0.3844], ["Si", 0.5, 1.0, 0.3844], ["Si", 0.6667, 0.3333, 0.3844], ["Si", 0.8333, 0.6667, 0.3844], ["Si", 0.8333, 0.1667, 0.3844], ["C", 0.1667, 0.6667, 0.3704], ["C", 0.3333, 0.0, 0.3704], ["C", 0.1667, 0.1667, 0.3704], ["C", 0.3333, 0.5, 0.3704], ["C", 0.5, 0.8333, 0.3704], ["C", 0.5, 0.3333, 0.3704], ["C", 0.6667, 0.6667, 0.3704], ["C", 0.8333, 0.0, 0.3704], ["C", 0.6667, 0.1667, 0.3704], ["C", 0.8333, 0.5, 0.3704], ["C", 0.0, 0.8333, 0.3704], ["C", 0.0, 0.3333, 0.3704], ["H", 0.1667, 0.6667, 0.3466], ["H", 0.3333, 0.0, 0.3466], ["H", 0.1667, 0.1667, 0.3466], ["H", 0.3333, 0.5, 0.3466], ["H", 0.5, 0.8333, 0.3466], ["H", 0.5, 0.3333, 0.3466], ["H", 0.6667, 0.6667, 0.3466], ["H", 0.8333, 0.0, 0.3466], ["H", 0.6667, 0.1667, 0.3466], ["H", 0.8333, 0.5, 0.3466], ["H", 0.0, 0.8333, 0.3466], ["H", 0.0, 0.3333, 0.3466], ["Si", 0.0035, 0.4995, 0.9977], ["Si", 0.1625, 0.8293, 0.9991], ["Si", 0.0001, 0.9959, 0.9999], ["Si", 0.1703, 0.3308, 0.9983], ["Si", 0.3326, 0.6653, 0.9998], ["Si", 0.3321, 0.1678, 0.0001], ["Si", 0.4988, 0.4995, 0.0002], ["Si", 0.6664, 0.836, 0.0008], ["Si", 0.498, 0.0008, 0.0008], ["Si", 0.664, 0.332, 0.9988], ["Si", 0.8302, 0.6639, 0.9996], ["Si", 0.8369, 0.1649, 0.0001], ["C", 0.1673, 0.6667, 0.0132], ["C", 0.3299, 0.9983, 0.0129], ["C", 0.1649, 0.1635, 0.0137], ["C", 0.3319, 0.4991, 0.0139], ["C", 0.4988, 0.834, 0.014], ["C", 0.4992, 0.3335, 0.014], ["C", 0.6657, 0.6676, 0.0138], ["C", 0.8349, 0.9982, 0.014], ["C", 0.6681, 0.1662, 0.0135], ["C", 0.8337, 0.4976, 0.0123], ["C", 0.9992, 0.8308, 0.0138], ["C", 0.0027, 0.333, 0.0123], ["Si", 0.1667, 0.6666, 0.0554], ["Si", 0.3321, 0.9993, 0.0555], ["Si", 0.1663, 0.1661, 0.0556], ["Si", 0.3326, 0.4995, 0.0556], ["Si", 0.4996, 0.8333, 0.0559], ["Si", 0.4998, 0.3337, 0.0557], ["Si", 0.6664, 0.6668, 0.0557], ["Si", 0.8337, 0.9994, 0.0559], ["Si", 0.6674, 0.1669, 0.0555], ["Si", 0.8334, 0.4992, 0.0549], ["Si", 0.0002, 0.8329, 0.0556], ["Si", 0.0007, 0.3335, 0.055], ["C", 0.1667, 0.5, 0.0697], ["C", 0.3333, 0.8333, 0.0697], ["C", 0.1667, 1.0, 0.0697], ["C", 0.3333, 0.3333, 0.0697], ["C", 0.5, 0.6667, 0.0697], ["C", 0.5, 0.1667, 0.0697], ["C", 0.6667, 0.5, 0.0697], ["C", 0.8333, 0.8333, 0.0697], ["C", 0.6667, 1.0, 0.0697], ["C", 0.8333, 0.3333, 0.0697], ["C", 0.0, 0.6667, 0.0697], ["C", 0.0, 0.1667, 0.0697], ["Si", 0.1667, 0.5, 0.1117], ["Si", 0.3333, 0.8333, 0.1117], ["Si", 0.1667, 1.0, 0.1117], ["Si", 0.3333, 0.3333, 0.1117], ["Si", 0.5, 0.6667, 0.1117], ["Si", 0.5, 0.1667, 0.1117], ["Si", 0.6667, 0.5, 0.1117], ["Si", 0.8333, 0.8333, 0.1117], ["Si", 0.6667, 1.0, 0.1117], ["Si", 0.8333, 0.3333, 0.1117], ["Si", 0.0, 0.6667, 0.1117], ["Si", 0.0, 0.1667, 0.1117], ["C", 0.1667, 0.6667, 0.1257], ["C", 0.3333, 0.0, 0.1257], ["C", 0.1667, 0.1667, 0.1257], ["C", 0.3333, 0.5, 0.1257], ["C", 0.5, 0.8333, 0.1257], ["C", 0.5, 0.3333, 0.1257], ["C", 0.6667, 0.6667, 0.1257], ["C", 0.8333, 0.0, 0.1257], ["C", 0.6667, 0.1667, 0.1257], ["C", 0.8333, 0.5, 0.1257], ["C", 0.0, 0.8333, 0.1257], ["C", 0.0, 0.3333, 0.1257], ["Si", 0.1667, 0.6667, 0.1675], ["Si", 0.3333, 0.0, 0.1675], ["Si", 0.1667, 0.1667, 0.1675], ["Si", 0.3333, 0.5, 0.1675], ["Si", 0.5, 0.8333, 0.1675], ["Si", 0.5, 0.3333, 0.1675], ["Si", 0.6667, 0.6667, 0.1675], ["Si", 0.8333, 0.0, 0.1675], ["Si", 0.6667, 0.1667, 0.1675], ["Si", 0.8333, 0.5, 0.1675], ["Si", 0.0, 0.8333, 0.1675], ["Si", 0.0, 0.3333, 0.1675], ["C", 1.0, 0.5, 0.1813], ["C", 0.1667, 0.8333, 0.1813], ["C", 0.0, 0.0, 0.1813], ["C", 0.1667, 0.3333, 0.1813], ["C", 0.3333, 0.6667, 0.1813], ["C", 0.3333, 0.1667, 0.1813], ["C", 0.5, 0.5, 0.1813], ["C", 0.6667, 0.8333, 0.1813], ["C", 0.5, 1.0, 0.1813], ["C", 0.6667, 0.3333, 0.1813], ["C", 0.8333, 0.6667, 0.1813], ["C", 0.8333, 0.1667, 0.1813], ["Si", 1.0, 0.5, 0.2233], ["Si", 0.1667, 0.8333, 0.2233], ["Si", 0.0, 0.0, 0.2233], ["Si", 0.1667, 0.3333, 0.2233], ["Si", 0.3333, 0.6667, 0.2233], ["Si", 0.3333, 0.1667, 0.2233], ["Si", 0.5, 0.5, 0.2233], ["Si", 0.6667, 0.8333, 0.2233], ["Si", 0.5, 1.0, 0.2233], ["Si", 0.6667, 0.3333, 0.2233], ["Si", 0.8333, 0.6667, 0.2233], ["Si", 0.8333, 0.1667, 0.2233], ["C", 0.1667, 0.6667, 0.2373], ["C", 0.3333, 0.0, 0.2373], ["C", 0.1667, 0.1667, 0.2373], ["C", 0.3333, 0.5, 0.2373], ["C", 0.5, 0.8333, 0.2373], ["C", 0.5, 0.3333, 0.2373], ["C", 0.6667, 0.6667, 0.2373], ["C", 0.8333, 0.0, 0.2373], ["C", 0.6667, 0.1667, 0.2373], ["C", 0.8333, 0.5, 0.2373], ["C", 0.0, 0.8333, 0.2373], ["C", 0.0, 0.3333, 0.2373], ["H", 0.1667, 0.6667, 0.2611], ["H", 0.3333, 0.0, 0.2611], ["H", 0.1667, 0.1667, 0.2611], ["H", 0.3333, 0.5, 0.2611], ["H", 0.5, 0.8333, 0.2611], ["H", 0.5, 0.3333, 0.2611], ["H", 0.6667, 0.6667, 0.2611], ["H", 0.8333, 0.0, 0.2611], ["H", 0.6667, 0.1667, 0.2611], ["H", 0.8333, 0.5, 0.2611], ["H", 0.0, 0.8333, 0.2611], ["H", 0.0, 0.3333, 0.2611], ["Ga", 0.8233, 0.9856, 0.6667], ["O", 0.8504, 0.6863, 0.741], ["Ga", 0.0896, 0.6693, 0.8184], ["O", 0.0307, 0.583, 0.855], ["O", 0.8411, 0.2987, 0.6979], ["O", 0.1969, 0.0355, 0.6902], ["Ga", 0.6405, 0.1402, 0.6975], ["Ga", 0.1775, 0.4301, 0.8138], ["O", 0.1646, 0.5088, 0.6906], ["O", 0.496, 0.0122, 0.9637], ["O", 0.838, 0.1421, 0.9637], ["O", 0.5408, 0.0639, 0.7341], ["O", 0.4731, 0.2849, 0.792], ["O", 0.9946, 0.9779, 0.9629], ["O", 0.401, 0.6946, 0.8626], ["Al", 0.3498, 0.5833, 0.8946], ["O", 0.4747, 0.2097, 0.8466], ["O", 0.6942, 0.1271, 0.8558], ["Ga", 0.8507, 0.8553, 0.7303], ["O", 0.1013, 0.1514, 0.913], ["O", 0.2954, 0.9461, 0.8894], ["Al", 0.1901, 0.5241, 0.7304], ["O", 0.6608, 0.9803, 0.6886], ["O", 0.3477, 0.6643, 0.6453], ["O", 0.9574, 0.1917, 0.866], ["O", 0.2708, 0.8247, 0.8323], ["O", 0.2178, 0.6078, 0.7999], ["Al", 0.3521, 0.507, 0.6681], ["Ga", 0.3596, 0.3355, 0.7643], ["Al", 0.2709, 0.2716, 0.9346], ["O", 0.2445, 0.6639, 0.9069], ["Al", 0.3929, 0.306, 0.828], ["O", 0.2826, 0.4049, 0.9049], ["O", 0.6539, 0.3495, 0.6441], ["Ga", 0.6615, 0.0361, 0.9443], ["Al", 0.0323, 0.2012, 0.7318], ["O", 0.6088, 0.1464, 0.9171], ["O", 0.1696, 0.3404, 0.6453], ["Al", 0.1349, 0.6654, 0.6713], ["O", 0.2493, 0.208, 0.8566], ["O", 0.0299, 0.5269, 0.7424], ["O", 0.3099, 0.1443, 0.6429], ["Al", 0.8641, 0.3621, 0.7347], ["Ga", 0.289, 0.7914, 0.8727], ["O", 0.1905, 0.3636, 0.7432], ["O", 0.4733, 0.9713, 0.6446], ["O", 0.8175, 0.0243, 0.8059], ["O", 0.7779, 0.6207, 0.8739], ["O", 0.6578, 0.8483, 0.6434], ["O", 0.8338, 0.6762, 0.6429], ["O", 0.0305, 0.5133, 0.9621], ["O", 0.0199, 0.0287, 0.7402], ["O", 0.7855, 0.0514, 0.9117], ["Al", 0.9075, 0.5652, 0.8851], ["O", 0.4857, 0.4951, 0.6435], ["O", 0.9957, 0.6634, 0.6923], ["O", 0.6769, 0.8155, 0.749], ["O", 0.6488, 0.8409, 0.9631], ["Ga", 0.3492, 0.1288, 0.8788], ["O", 0.7046, 0.8418, 0.8612], ["O", 0.6428, 0.317, 0.9634], ["Al", 0.5087, 0.6719, 0.7305], ["O", 0.021, 0.4978, 0.6458], ["Ga", 0.5409, 0.6895, 0.8394], ["Ga", 0.6752, 0.5055, 0.735], ["Ga", 0.7025, 0.8345, 0.7905], ["O", 0.7591, 0.4355, 0.831], ["O", 0.6642, 0.1722, 0.7944], ["Al", 0.7053, 0.5612, 0.8362], ["O", 0.6738, 0.5156, 0.6942], ["Ga", 0.5024, 0.146, 0.7687], ["O", 0.3455, 0.6718, 0.9627], ["O", 0.8963, 0.2236, 0.7527], ["O", 0.8838, 0.8608, 0.9161], ["O", 0.8701, 0.3762, 0.8866], ["O", 0.4792, 0.6679, 0.6919], ["O", 0.3382, 0.1731, 0.9634], ["O", 0.71, 0.3641, 0.7468], ["O", 0.1412, 0.8113, 0.9613], ["O", 0.5212, 0.7839, 0.8062], ["O", 0.405, 0.2353, 0.9134], ["Al", 0.018, 0.6902, 0.7506], ["O", 0.0266, 0.1939, 0.6922], ["Al", 0.1798, 0.1753, 0.669], ["Ga", 0.6433, 0.2411, 0.8309], ["O", 0.5089, 0.5142, 0.7463], ["Al", 0.4977, 0.1884, 0.9418], ["Al", 0.9819, 0.3805, 0.8552], ["O", 0.492, 0.1678, 0.6847], ["Al", 0.3638, 0.7976, 0.802], ["O", 0.0057, 0.0305, 0.6455], ["Al", 0.971, 0.7957, 0.9423], ["Al", 0.4977, 0.8308, 0.6686], ["Al", 0.15, 0.2652, 0.8793], ["Al", 0.934, 0.0425, 0.9312], ["O", 0.3293, 0.1655, 0.7466], ["O", 0.17, 0.4258, 0.8557], ["O", 0.1714, 0.8545, 0.7381], ["O", 0.002, 0.6971, 0.7888], ["Al", 0.3323, 0.0035, 0.668], ["O", 0.3534, 0.6853, 0.7416], ["O", 0.721, 0.7036, 0.8129], ["Ga", 0.3663, 0.8777, 0.7343], ["O", 0.1837, 0.8267, 0.6457], ["O", 0.281, 0.3481, 0.8014], ["Ga", 0.5234, 0.356, 0.671], ["Ga", 0.7257, 0.7469, 0.8943], ["Al", 0.9952, 0.333, 0.6698], ["Al", 0.5052, 0.6694, 0.9499], ["O", 0.8595, 0.1779, 0.6457], ["O", 0.1856, 0.3192, 0.9629], ["Al", 0.8426, 0.669, 0.6803], ["O", 0.4973, 0.5146, 0.964], ["O", 0.9669, 0.3326, 0.8143], ["Al", 0.1847, 0.0217, 0.7286], ["O", 0.5128, 0.4975, 0.8414], ["O", 0.5359, 0.6724, 0.9111], ["O", 0.3408, 0.3421, 0.685], ["O", 0.9996, 0.6739, 0.916], ["O", 0.388, 0.9291, 0.7764], ["Al", 0.1375, 0.6595, 0.9389], ["Ga", 0.8015, 0.032, 0.8487], ["Al", 0.7528, 0.1863, 0.8936], ["O", 0.8303, 0.6727, 0.964], ["O", 0.8353, 0.8366, 0.6906], ["O", 0.3391, 0.8439, 0.691], ["Al", 0.8374, 0.1909, 0.7908]]}, "definitions": "The barrier for holes is the channel's valence edge less the insulator's, and that for electrons is the insulator's conduction edge less the channel's. By our own rule, the glass's valence edge passes over one filled level for every 20 anions, which in oxides usually puts it 0.2 to 0.7 eV under the highest, and with nitrogen can put it further. Its conduction edge passes over up to as many empty levels that are spread over fewer than ten atoms.", "run_times": ["r²SCAN and HSE06 on the channel's crystal (8 atoms): 8 s on 16 vCPUs (Intel Xeon).", "melt, quench and vibrations of the glass with PET-MAD, 6 runs (125 atoms): 2,132 to 4,314 s each on 4 vCPUs (AMD EPYC).", "r²SCAN relaxation of the glass in the DFT code, 6 runs (125 atoms): 94 to 353 s each on 16 vCPUs (AMD EPYC, Intel Xeon).", "levels of the glass in the DFT code, once with HSE06 and twice with dielectric-dependent PBE0, 6 runs (125 atoms): 272 to 484 s each on 16 vCPUs (AMD EPYC, Intel Xeon).", "melt and quench of the insulator on the channel with PET-MAD, 10 runs (295 atoms): 726 to 2,389 s each on 16 vCPUs (AMD EPYC, Intel Xeon).", "r²SCAN relaxation of the stack in the DFT code, 10 runs (391 atoms): 190 to 354 s each on 16 vCPUs (Intel Xeon)."]}